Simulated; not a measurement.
{"formula": "K2PbUCl8", "space_group": "P2/m", "property": "refractive index and optical absorption", "method": {"name": "r²SCAN+U by independent particles, moved to HSE06's gap, without excitons, local fields, phonons or spin–orbit coupling", "program": "dft", "known_error": "We have no test on magnets, and in our tests on 54 other crystals with direct gaps over 1.2 eV, it missed the refractive index measured below the gap by 3% on average."}, "notes": ["In a magnet one shift for all transitions is crude, and those within an ion's own shell, which colour many such crystals, are missing. With Pb and uranium, spin–orbit coupling could lower the edge by anything from almost nothing to about 1.2 eV, and no value from this spectrum is corrected for that. If p, d or f levels of Pb and uranium form a band edge, spin–orbit coupling mixes them, which can brighten a weak or forbidden transition, though not one that parity forbids, and can shrink the spread between polarisations. r²SCAN+U misplaces the f levels of uranium, so the transitions from or to them are unreliable.", "Spin–orbit coupling, which is left out, splits a partly filled f shell, and may change the gap and this spectrum markedly.", "The onsets share the error of HSE06's gap. We have no test on such magnets, and in our tests on four magnetic dioxides of actinides HSE06 missed the measured gap by 0.3 eV on average.", "Coordinates of k are in the reciprocal axes of the conventional cell.", "The remaining notes are on the crystal's structure and ground state.", "The ground state's moments on uranium are the spins alone, without the orbital moments that spin–orbit coupling brings. The real moments on uranium, and their order, may be quite different, or they may vanish.", "In our tests on UO₂, CeO₂ and CeF₃, the gap in r²SCAN+U was about 1 to 3 eV too narrow (against the measured gaps in Chen and Kaltsoyannis, J. Phys. Chem. C 126, 11426, 2022; Lukens et al., Chemical Science, 2023; and Itoh et al., Journal of Luminescence, 2009).", "r²SCAN+U can choose the wrong magnetic order, or give one to a crystal that really has none."], "caution": "The crystal's structure or ground state is in some doubt; see the notes after the results.", "values": {"refractive_index_at_long_wavelengths": 1.68, "electronic_permittivity": 2.83, "refractive_index_at_589_nm": 1.72, "refractive_index_at_589_nm_by_polarisation": {"at 36° from a": 1.65, "along b": 1.74, "at 38° from c": 1.75}, "birefringence_at_long_wavelengths": 0.085, "birefringence_at_589_nm": 0.094, "abbe_number": 30, "onset_of_direct_absorption_at_1_per_μm_eV": 3.78, "onset_above_band_gap_eV": 0.95, "onset_of_direct_absorption_at_10_per_μm_eV": 5.19, "direct_absorption_at_589_nm_per_μm": 0, "efficiency_of_an_ideal_solar_cell_0.5_μm_thick_by_direct_absorption_percent": 0.6}, "structure": {"cell": {"a": 6.51, "b": 8.806, "c": 7.233, "beta": 91.72}, "sites": [["K", "2i", 0, 0.2481, 0], ["Pb", "1g", 0.5, 0, 0.5], ["U", "1h", 0.5, 0.5, 0.5], ["Cl", "2m", 0.2422, 0, 0.1899], ["Cl", "2n", 0.2669, 0.5, 0.1958], ["Cl", "4o", 0.2761, 0.2782, 0.6373]], "relaxed_in": "r²SCAN+U (U = 1 eV on uranium)", "starting_structure": "a calculated one from the Alexandria database"}, "ground_state": {"method": "r²SCAN+U", "program": "dft", "energy_above_hull_meV_per_atom": 62, "magnetic_order": "ferromagnetic", "kind_of_order_is_decided_in_this_method": false}, "notes_on_the_results": {"notes": ["Every transition is moved up by 1.29 eV, which makes the least direct gap 2.85 eV, as in HSE06. The band gap in HSE06 is 2.83 eV, and without phonons nothing is absorbed between the two.", "The transition across r²SCAN+U's least direct gap, at the zone-boundary point k = (0.5, 0.5, 0), is forbidden or nearly so: its Kane energy 2|p|²/m is under 0.01 eV. The first transition at that point whose mean Kane energy is 1 eV or more lies 2.25 eV higher.", "Direct absorption that is under 1 per μm, but can still matter in a thick piece, begins at the least direct gap of 2.85 eV.", "Some polarisation reaches 1 per μm at 3.40 eV, and each has done so by 4.58 eV. But they don't all reach it at once until 4.92 eV.", "Up to 10 eV, the mean ε₂, smoothed by 0.1 eV, has peaks of 0.31 at 4.4 eV, 1.7 at 6.0 eV, 4.1 at 7.1 eV and 4.2 at 7.7 eV.", "Sunlight (AM1.5G) offers 2.9 mA/cm² above the band gap of 2.83 eV, of which a film 500 nm thick on a mirror, with no reflection at its front, absorbs 0.3. With only the radiative loss of a perfect absorber with that gap, a film's efficiency would be 0.6%.", "The remaining notes are on the crystal's structure and ground state.", "The magnetic order is undecided, since the lowest states are too close to rank with confidence."]}, "run_times": {"this_property": ["HSE06 single point with band energies, 2 runs (12 atoms, 24 k-points, bands at 7 k-points, spin-polarised): 3.2 to 6.1 min each on 16 vCPUs.", "PBEsol+U single point, 2 runs (12 atoms, 8 k-points, spin-polarised): 15 to 24 s each on 4 vCPUs (Intel Xeon).", "PBEsol+U search for the lowest filling of the orbitals (12 atoms, 8 k-points, spin-polarised, light settings): 2.5 min on 4 vCPUs (Intel Xeon).", "r²SCAN+U single point with independent-particle optics, 2 runs (12 atoms, 96 k-points, spin-polarised): 71 s (1 k-point for the optics, 37 empty bands) and 4.2 min (83 empty bands, k·p interpolation between the k-points) on 16 vCPUs.", "Together these used 4.1 vCPU-hours."]}}